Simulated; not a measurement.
{"formula": "Ti2CSb", "space_group": "R-3m", "property": "relaxed structure and formation energy", "method": {"name": "r²SCAN", "program": "dft", "known_error": "On compounds other than oxides and halides in our tests, it missed measured formation enthalpies by 0.06 eV per atom and volumes by 1.6% on average. Its competing phases and elements may have used any of our builds. Put on one zero, their energies agreed within 0.13 meV per atom in nine of ten, but about one magnetic run in fifty ended in another state."}, "notes": ["A learned potential took the relaxation's first steps, and DFT finished it. No distortion of lower symmetry was looked for, except any that an order of spins or orbitals brings, so the crystal may be unstable against one.", "The values with spin–orbit coupling rest on a further run, with no atom moved. All the others leave it out.", "The hull is built from a list of measured and predicted phases of these elements, in the same method. Most of those were relaxed by a learned potential and then loosely by DFT, which in a few left the potential's cell as it was.", "In our tests the cohesive energies of 22 transition metals missed by 0.4 eV per atom on average, and a compound carries its elements' errors in proportion.", "The states at the Fermi level are averaged over about 0.1 eV.", "The formation energy is relative to ω-Ti (lower in r²SCAN than its usual form), graphite and rhombohedral Sb."], "values": {"formation_energy_eV_per_atom": -0.726, "energy_above_hull_meV_per_atom": 55, "cohesive_energy_eV_per_atom": 5.61, "band_gap_eV": 0.0, "states_at_fermi_level_per_eV_per_atom": 0.76, "unenhanced_sommerfeld_coefficient_mJ_per_K2_per_mol_of_atoms": 1.8, "density_g_per_cm3": 6.27, "volume_Å3_per_atom": 15.2, "magnetic_order": "none", "formation_energy_with_spin_orbit_eV_per_atom": -0.725, "band_gap_with_spin_orbit_eV": 0.0, "states_at_fermi_level_with_spin_orbit_per_eV_per_atom": 0.76, "dimensions_of_bonding": 3, "is_polar": false, "nearest_neighbours_Å": {"Ti–C": 2.15, "Ti–Sb": 2.96}, "neighbours": {"Ti": "3 C at 2.15 Å, 9 Ti (3 at 2.83 and 6 at 3.23 Å) and 3 Sb at 2.96 Å", "C": "6 Ti at 2.15 Å [CTi₆ octahedron, angles 82 to 98°]", "Sb": "6 Ti at 2.96 Å and 6 Sb at 3.23 Å [cuboctahedron]"}, "lowest_mixture_of_other_formulas": [{"formula": "Ti3C2Sb", "space_group": "P6_3/mmc", "share_of_atoms": 0.75, "formation_energy_eV_per_atom": -0.852, "structure_is_from": "OQMD"}, {"formula": "TiSb", "space_group": "P6_3/mmc", "share_of_atoms": 0.25, "formation_energy_eV_per_atom": -0.567, "structure_is_from": "the Materials Project"}], "energy_above_that_mixture_meV_per_atom": 55}, "structure": {"cell": {"a": 3.232, "c": 20.157}, "sites": [["Ti", "6c", 0, 0, 0.2807], ["C", "3a", 0, 0, 0], ["Sb", "3b", 0, 0, 0.5]], "relaxed_in": "r²SCAN", "before_relaxation": {"source": "a calculated one from the Alexandria database", "space_group": "R-3m", "cell": {"a": 3.239, "c": 20.302}, "sites": [["Ti", "6c", 0, 0, 0.281], ["C", "3a", 0, 0, 0], ["Sb", "3b", 0, 0, 0.5]]}}, "notes_on_the_results": {"notes": ["Through its 3 C, Ti shares edges with 3 Ti, and corners with 9 Ti (Ti–C–Ti 98 to 180°). That count leaves out Sb.", "Another structure of this formula, one from Alexandria in space group P6_3/mmc, lies 47 meV per atom below the crystal. That structure has a formation energy of −0.773 eV per atom and 14.9 Å³ per atom, and is listed with 8 atoms in its primitive cell. On its own mesh of k-points, that structure's gap is zero in r²SCAN.", "No lower state came from starting with parallel or opposed spins."]}, "run_times": {"relaxation_and_ground_state": ["The learned potential PET-MAD, first guess at the structure, which DFT may not use (4 atoms): 10 s on 4 vCPUs (Intel Xeon).", "r²SCAN single point, 9 runs: from 5 s (4 atoms, 578 k-points, light settings) to 14 s (4 atoms, 578 k-points, spin-polarised, light settings) on 4 vCPUs, summing to 84 s.", "r²SCAN single point, 2 runs (8 atoms, 392 k-points, spin-polarised, light settings): 7 s each on 16 vCPUs.", "r²SCAN relaxation (4 atoms, 722 k-points, 4 steps): 13 s on 4 vCPUs (Intel Xeon).", "r²SCAN relaxation (4 atoms, 4,096 k-points, 4 steps): 6 s on 16 vCPUs (AMD EPYC).", "r²SCAN single point with band energies (4 atoms, 800 k-points, bands at 319 k-points): 19 s on 4 vCPUs (Intel Xeon).", "r²SCAN single point with density of states (4 atoms, 2,700 k-points): 14 s on 4 vCPUs (Intel Xeon).", "r²SCAN+SOC single point with density of states (4 atoms, 2,700 k-points): 11 s on 16 vCPUs (AMD EPYC).", "Together these used 18 vCPU-minutes."]}}